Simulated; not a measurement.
{"series": "On fluorinated α-Al₂O₃(0001), with 15.3 F per nm², a reagent hands one CH₃ to one Al atom, and leaves with one of the surface's halogen atoms", "what_changes": "the reagent", "about": "These values are gathered from the members' own records, and the series may have further members that aren't given here. A pair of members is compared in the methods that have both. The methods disagree on it if two put it in opposite orders, each by more than any stated margin, and it's otherwise too close to tell if one is within that margin. Signs are counted likewise. A percentage is null where the mean size is within the margin. Agreement between methods doesn't show that they're right.", "quantities": [{"quantity": "the barrier from the lowest earlier minimum on the surface to the saddle, in eV", "methods_and_checks": ["A model of a step in thermal atomic layer etching. Materials and reagents are varied systematically, so this pair needn't be a known or workable etch. A star marks what is bound to the surface. Each gas is the one written molecule, though some would condense or form dimers, as those of Al and Ga do strongly. Plane-wave PAW DFT on slabs in the DFT code, with no zero-point terms. A learned potential proposed the structures, r²SCAN+rVV10 converged them, and any other method is a single point on those. This sort missed our check against the temperatures at which chlorosilanes begin to exchange Cl for F on fluoride powders, which tests only an order. Over 14 cases, the path's highest point over the free reagent in r²SCAN+rVV10 put 16 of 22 like pairs (73%) in the measured order, where the mark was 75% and chance gives 50%. No other reagent or sort of surface was tested. Si(CH₃)₄, which doesn't react, lay above SiCl₄ on 5 of the 5 fluorides that have both values, where the mark was 5 of 6. No single step's measured barrier was found. RPBE has no dispersion term, so can put a state that dispersion binds, as it does a large adsorbed molecule, far too high. The methods' agreement is therefore also counted without it. A search with twice the effort and another seed led DFT to a highest saddle or a product over 0.1 eV lower in 8 of 28 repeated cases (by up to 1.19 eV), and to another sort of outcome in 3. On bare oxides alone, it found a lower one in 4 of 7. "], "members": [{"member": "Al(CH₃)₃", "note": "F* + Al(CH₃)₃ → CH₃* + AlF(CH₃)₂. Al goes to a bridging F of the same Al atom. The path also pulls the metal atom from its site. In r²SCAN+rVV10 this path's own products lie 1.2 eV above the saddle. Its path ends far above the lowest product."}, {"member": "AlCl(CH₃)₂", "note": "F* + AlCl(CH₃)₂ → CH₃* + AlFCl(CH₃). Al goes to a bridging F of the same Al atom. The path also pulls the metal atom from its site. In r²SCAN+rVV10 this path's own products lie 1.0 eV above the saddle. Its path ends far above the lowest product."}, {"member": "B(CH₃)₃", "note": "F* + B(CH₃)₃ → CH₃* + BF(CH₃)₂. B goes to a bridging F of the same Al atom. The path also pulls the metal atom from its site. In r²SCAN+rVV10 this path's own products lie 0.1 eV above the saddle. Its path ends far above the lowest product."}, {"member": "Ga(CH₃)₃", "note": "F* + Ga(CH₃)₃ → CH₃* + GaF(CH₃)₂. Ga goes to a bridging F of the same Al atom. In r²SCAN+rVV10 this path's own products lie 0.4 eV above the saddle. Other bonds have also changed by the path's end. Its own record lists a doubt.", "r²SCAN+rVV10": 1.64, "HSE06-D3(BJ)": 1.76, "rev-vdW-DF2": 1.6, "RPBE": 1.91, "ωB97M-V": 1.62}, {"member": "In(CH₃)₃", "note": "F* + In(CH₃)₃ → CH₃* + InF(CH₃)₂. In goes to a bridging F of the same Al atom. In r²SCAN+rVV10 this path's own products lie 0.7 eV above the saddle. Its own record lists a doubt.", "r²SCAN+rVV10": 1.34, "HSE06-D3(BJ)": 1.47, "rev-vdW-DF2": 1.37, "RPBE": 1.78, "ωB97M-V": 1.35}, {"member": "Si(CH₃)₄", "note": "F* + Si(CH₃)₄ → CH₃* + SiF(CH₃)₃. Si goes to a bridging F of the same Al atom. The path also pulls the metal atom from its site. Its path ends far above the lowest product."}, {"member": "Zn(CH₃)₂", "note": "F* + Zn(CH₃)₂ → CH₃* + ZnF(CH₃). Zn goes to a bridging F of the same Al atom. The path also pulls the metal atom from its site. In r²SCAN+rVV10 this path's own products lie 1.7 eV above the saddle. Its path ends far above the lowest product."}], "agreement": {"margin": 0.03, "all methods but RPBE": {"on_each_member's_sign": {"agree": 2, "disagree": 0}, "on_each_pair's_order": {"agree": 1, "disagree": 0}}, "all methods": {"on_each_member's_sign": {"agree": 2, "disagree": 0}, "on_each_pair's_order": {"agree": 1, "disagree": 0}}, "HSE06-D3(BJ) against r²SCAN+rVV10": {"on_each_member's_sign": {"agree": 2, "disagree": 0}, "on_each_pair's_order": {"agree": 1, "disagree": 0}, "mean_difference": 0.125, "mean_absolute_difference_as_percent_of_the_mean_size": 8.4, "mean_absolute_difference_in_changes_between_members_as_percent_of_their_mean_size": 3.3}, "rev-vdW-DF2 against r²SCAN+rVV10": {"on_each_member's_sign": {"agree": 2, "disagree": 0}, "on_each_pair's_order": {"agree": 1, "disagree": 0}, "mean_difference": -0.005, "mean_absolute_difference_as_percent_of_the_mean_size": 2.3, "mean_absolute_difference_in_changes_between_members_as_percent_of_their_mean_size": 23.3}, "ωB97M-V against r²SCAN+rVV10": {"on_each_member's_sign": {"agree": 2, "disagree": 0}, "on_each_pair's_order": {"agree": 1, "disagree": 0}, "mean_difference": -0.005, "mean_absolute_difference_as_percent_of_the_mean_size": 1.0, "mean_absolute_difference_in_changes_between_members_as_percent_of_their_mean_size": 10.0}, "RPBE against r²SCAN+rVV10": {"on_each_member's_sign": {"agree": 2, "disagree": 0}, "on_each_pair's_order": {"agree": 1, "disagree": 0}, "mean_difference": 0.355, "mean_absolute_difference_as_percent_of_the_mean_size": 23.8, "mean_absolute_difference_in_changes_between_members_as_percent_of_their_mean_size": 56.7}}}, {"quantity": "the largest rise on the whole way from the reactants to the products, any desorption included, in eV", "methods_and_checks": ["A model of a step in thermal atomic layer etching. Materials and reagents are varied systematically, so this pair needn't be a known or workable etch. A star marks what is bound to the surface. Each gas is the one written molecule, though some would condense or form dimers, as those of Al and Ga do strongly. Plane-wave PAW DFT on slabs in the DFT code, with no zero-point terms. A learned potential proposed the structures, r²SCAN+rVV10 converged them, and any other method is a single point on those. This sort missed our check against the temperatures at which chlorosilanes begin to exchange Cl for F on fluoride powders, which tests only an order. Over 14 cases, the path's highest point over the free reagent in r²SCAN+rVV10 put 16 of 22 like pairs (73%) in the measured order, where the mark was 75% and chance gives 50%. No other reagent or sort of surface was tested. Si(CH₃)₄, which doesn't react, lay above SiCl₄ on 5 of the 5 fluorides that have both values, where the mark was 5 of 6. No single step's measured barrier was found. RPBE has no dispersion term, so can put a state that dispersion binds, as it does a large adsorbed molecule, far too high. The methods' agreement is therefore also counted without it. A search with twice the effort and another seed led DFT to a highest saddle or a product over 0.1 eV lower in 8 of 28 repeated cases (by up to 1.19 eV), and to another sort of outcome in 3. On bare oxides alone, it found a lower one in 4 of 7. "], "members": [{"member": "Al(CH₃)₃", "note": "F* + Al(CH₃)₃ → CH₃* + AlF(CH₃)₂. Al goes to a bridging F of the same Al atom. The path also pulls the metal atom from its site. In r²SCAN+rVV10 this path's own products lie 1.2 eV above the saddle. Its path ends far above the lowest product."}, {"member": "AlCl(CH₃)₂", "note": "F* + AlCl(CH₃)₂ → CH₃* + AlFCl(CH₃). Al goes to a bridging F of the same Al atom. The path also pulls the metal atom from its site. In r²SCAN+rVV10 this path's own products lie 1.0 eV above the saddle. Its path ends far above the lowest product."}, {"member": "B(CH₃)₃", "note": "F* + B(CH₃)₃ → CH₃* + BF(CH₃)₂. B goes to a bridging F of the same Al atom. The path also pulls the metal atom from its site. In r²SCAN+rVV10 this path's own products lie 0.1 eV above the saddle. Its path ends far above the lowest product."}, {"member": "Ga(CH₃)₃", "note": "F* + Ga(CH₃)₃ → CH₃* + GaF(CH₃)₂. Ga goes to a bridging F of the same Al atom. In r²SCAN+rVV10 this path's own products lie 0.4 eV above the saddle. Other bonds have also changed by the path's end. Its own record lists a doubt.", "r²SCAN+rVV10": 2.01, "HSE06-D3(BJ)": 2.0, "rev-vdW-DF2": 1.83, "RPBE": 2.16, "ωB97M-V": 2.0}, {"member": "In(CH₃)₃", "note": "F* + In(CH₃)₃ → CH₃* + InF(CH₃)₂. In goes to a bridging F of the same Al atom. In r²SCAN+rVV10 this path's own products lie 0.7 eV above the saddle. Its own record lists a doubt.", "r²SCAN+rVV10": 2.09, "HSE06-D3(BJ)": 2.13, "rev-vdW-DF2": 1.89, "RPBE": 2.04, "ωB97M-V": 2.12}, {"member": "Si(CH₃)₄", "note": "F* + Si(CH₃)₄ → CH₃* + SiF(CH₃)₃. Si goes to a bridging F of the same Al atom. The path also pulls the metal atom from its site. Its path ends far above the lowest product."}, {"member": "Zn(CH₃)₂", "note": "F* + Zn(CH₃)₂ → CH₃* + ZnF(CH₃). Zn goes to a bridging F of the same Al atom. The path also pulls the metal atom from its site. In r²SCAN+rVV10 this path's own products lie 1.7 eV above the saddle. Its path ends far above the lowest product."}], "agreement": {"margin": 0.03, "all methods but RPBE": {"on_each_member's_sign": {"agree": 2, "disagree": 0}, "on_each_pair's_order": {"agree": 1, "disagree": 0}}, "all methods": {"on_each_member's_sign": {"agree": 2, "disagree": 0}, "on_each_pair's_order": {"agree": 0, "disagree": 1}}, "HSE06-D3(BJ) against r²SCAN+rVV10": {"on_each_member's_sign": {"agree": 2, "disagree": 0}, "on_each_pair's_order": {"agree": 1, "disagree": 0}, "mean_difference": 0.015, "mean_absolute_difference_as_percent_of_the_mean_size": 1.2, "mean_absolute_difference_in_changes_between_members_as_percent_of_their_mean_size": 62.5}, "rev-vdW-DF2 against r²SCAN+rVV10": {"on_each_member's_sign": {"agree": 2, "disagree": 0}, "on_each_pair's_order": {"agree": 1, "disagree": 0}, "mean_difference": -0.19, "mean_absolute_difference_as_percent_of_the_mean_size": 9.3, "mean_absolute_difference_in_changes_between_members_as_percent_of_their_mean_size": 25.0}, "ωB97M-V against r²SCAN+rVV10": {"on_each_member's_sign": {"agree": 2, "disagree": 0}, "on_each_pair's_order": {"agree": 1, "disagree": 0}, "mean_difference": 0.01, "mean_absolute_difference_as_percent_of_the_mean_size": 1.0, "mean_absolute_difference_in_changes_between_members_as_percent_of_their_mean_size": 50.0}, "RPBE against r²SCAN+rVV10": {"on_each_member's_sign": {"agree": 2, "disagree": 0}, "on_each_pair's_order": {"agree": 0, "disagree": 1}, "mean_difference": 0.05, "mean_absolute_difference_as_percent_of_the_mean_size": 4.9, "mean_absolute_difference_in_changes_between_members_as_percent_of_their_mean_size": 250.0}}}, {"quantity": "the saddle's energy from the gas, in eV", "methods_and_checks": ["A model of a step in thermal atomic layer etching. Materials and reagents are varied systematically, so this pair needn't be a known or workable etch. A star marks what is bound to the surface. Each gas is the one written molecule, though some would condense or form dimers, as those of Al and Ga do strongly. Plane-wave PAW DFT on slabs in the DFT code, with no zero-point terms. A learned potential proposed the structures, r²SCAN+rVV10 converged them, and any other method is a single point on those. This sort missed our check against the temperatures at which chlorosilanes begin to exchange Cl for F on fluoride powders, which tests only an order. Over 14 cases, the path's highest point over the free reagent in r²SCAN+rVV10 put 16 of 22 like pairs (73%) in the measured order, where the mark was 75% and chance gives 50%. No other reagent or sort of surface was tested. Si(CH₃)₄, which doesn't react, lay above SiCl₄ on 5 of the 5 fluorides that have both values, where the mark was 5 of 6. No single step's measured barrier was found. RPBE has no dispersion term, so can put a state that dispersion binds, as it does a large adsorbed molecule, far too high. The methods' agreement is therefore also counted without it. A search with twice the effort and another seed led DFT to a highest saddle or a product over 0.1 eV lower in 8 of 28 repeated cases (by up to 1.19 eV), and to another sort of outcome in 3. On bare oxides alone, it found a lower one in 4 of 7. "], "members": [{"member": "Al(CH₃)₃", "note": "F* + Al(CH₃)₃ → CH₃* + AlF(CH₃)₂. Al goes to a bridging F of the same Al atom. The path also pulls the metal atom from its site. In r²SCAN+rVV10 this path's own products lie 1.2 eV above the saddle. Its path ends far above the lowest product."}, {"member": "AlCl(CH₃)₂", "note": "F* + AlCl(CH₃)₂ → CH₃* + AlFCl(CH₃). Al goes to a bridging F of the same Al atom. The path also pulls the metal atom from its site. In r²SCAN+rVV10 this path's own products lie 1.0 eV above the saddle. Its path ends far above the lowest product."}, {"member": "B(CH₃)₃", "note": "F* + B(CH₃)₃ → CH₃* + BF(CH₃)₂. B goes to a bridging F of the same Al atom. The path also pulls the metal atom from its site. In r²SCAN+rVV10 this path's own products lie 0.1 eV above the saddle. Its path ends far above the lowest product."}, {"member": "Ga(CH₃)₃", "note": "F* + Ga(CH₃)₃ → CH₃* + GaF(CH₃)₂. Ga goes to a bridging F of the same Al atom. In r²SCAN+rVV10 this path's own products lie 0.4 eV above the saddle. Other bonds have also changed by the path's end. Its own record lists a doubt.", "r²SCAN+rVV10": 1.24, "HSE06-D3(BJ)": 1.27, "rev-vdW-DF2": 1.27, "RPBE": 2.16, "ωB97M-V": 1.2}, {"member": "In(CH₃)₃", "note": "F* + In(CH₃)₃ → CH₃* + InF(CH₃)₂. In goes to a bridging F of the same Al atom. In r²SCAN+rVV10 this path's own products lie 0.7 eV above the saddle. Its own record lists a doubt.", "r²SCAN+rVV10": 0.89, "HSE06-D3(BJ)": 0.92, "rev-vdW-DF2": 1.01, "RPBE": 2.04, "ωB97M-V": 0.89}, {"member": "Si(CH₃)₄", "note": "F* + Si(CH₃)₄ → CH₃* + SiF(CH₃)₃. Si goes to a bridging F of the same Al atom. The path also pulls the metal atom from its site. Its path ends far above the lowest product."}, {"member": "Zn(CH₃)₂", "note": "F* + Zn(CH₃)₂ → CH₃* + ZnF(CH₃). Zn goes to a bridging F of the same Al atom. The path also pulls the metal atom from its site. In r²SCAN+rVV10 this path's own products lie 1.7 eV above the saddle. Its path ends far above the lowest product."}], "agreement": {"margin": 0.03, "all methods but RPBE": {"on_each_member's_sign": {"agree": 2, "disagree": 0}, "on_each_pair's_order": {"agree": 1, "disagree": 0}}, "all methods": {"on_each_member's_sign": {"agree": 2, "disagree": 0}, "on_each_pair's_order": {"agree": 1, "disagree": 0}}, "HSE06-D3(BJ) against r²SCAN+rVV10": {"on_each_member's_sign": {"agree": 2, "disagree": 0}, "on_each_pair's_order": {"agree": 1, "disagree": 0}, "mean_difference": 0.03, "mean_absolute_difference_as_percent_of_the_mean_size": 2.8, "mean_absolute_difference_in_changes_between_members_as_percent_of_their_mean_size": 0.0}, "rev-vdW-DF2 against r²SCAN+rVV10": {"on_each_member's_sign": {"agree": 2, "disagree": 0}, "on_each_pair's_order": {"agree": 1, "disagree": 0}, "mean_difference": 0.075, "mean_absolute_difference_as_percent_of_the_mean_size": 7.0, "mean_absolute_difference_in_changes_between_members_as_percent_of_their_mean_size": 25.7}, "ωB97M-V against r²SCAN+rVV10": {"on_each_member's_sign": {"agree": 2, "disagree": 0}, "on_each_pair's_order": {"agree": 1, "disagree": 0}, "mean_difference": -0.02, "mean_absolute_difference_as_percent_of_the_mean_size": 1.9, "mean_absolute_difference_in_changes_between_members_as_percent_of_their_mean_size": 11.4}, "RPBE against r²SCAN+rVV10": {"on_each_member's_sign": {"agree": 2, "disagree": 0}, "on_each_pair's_order": {"agree": 1, "disagree": 0}, "mean_difference": 1.04, "mean_absolute_difference_as_percent_of_the_mean_size": 97.2, "mean_absolute_difference_in_changes_between_members_as_percent_of_their_mean_size": 65.7}}}, {"quantity": "the adsorption energy, in eV", "methods_and_checks": ["A model of a step in thermal atomic layer etching. Materials and reagents are varied systematically, so this pair needn't be a known or workable etch. A star marks what is bound to the surface. Each gas is the one written molecule, though some would condense or form dimers, as those of Al and Ga do strongly. Plane-wave PAW DFT on slabs in the DFT code, with no zero-point terms. A learned potential proposed the structures, r²SCAN+rVV10 converged them, and any other method is a single point on those. This sort missed our check against the temperatures at which chlorosilanes begin to exchange Cl for F on fluoride powders, which tests only an order. Over 14 cases, the path's highest point over the free reagent in r²SCAN+rVV10 put 16 of 22 like pairs (73%) in the measured order, where the mark was 75% and chance gives 50%. No other reagent or sort of surface was tested. Si(CH₃)₄, which doesn't react, lay above SiCl₄ on 5 of the 5 fluorides that have both values, where the mark was 5 of 6. No single step's measured barrier was found. RPBE has no dispersion term, so can put a state that dispersion binds, as it does a large adsorbed molecule, far too high. The methods' agreement is therefore also counted without it. A search with twice the effort and another seed led DFT to a highest saddle or a product over 0.1 eV lower in 8 of 28 repeated cases (by up to 1.19 eV), and to another sort of outcome in 3. On bare oxides alone, it found a lower one in 4 of 7. "], "members": [{"member": "Al(CH₃)₃", "note": "F* + Al(CH₃)₃ → CH₃* + AlF(CH₃)₂. Its own record lists a doubt.", "r²SCAN+rVV10": -0.4, "HSE06-D3(BJ)": -0.49, "rev-vdW-DF2": -0.34, "RPBE": 0.23, "ωB97M-V": -0.43}, {"member": "AlCl(CH₃)₂", "note": "F* + AlCl(CH₃)₂ → CH₃* + AlFCl(CH₃). Its own record lists a doubt.", "r²SCAN+rVV10": -0.4, "HSE06-D3(BJ)": -0.5, "rev-vdW-DF2": -0.34, "RPBE": 0.21, "ωB97M-V": -0.42}, {"member": "B(CH₃)₃", "note": "F* + B(CH₃)₃ → CH₃* + BF(CH₃)₂. Its own record lists a doubt.", "r²SCAN+rVV10": -0.31, "HSE06-D3(BJ)": -0.36, "rev-vdW-DF2": -0.27, "RPBE": 0.22, "ωB97M-V": -0.33}, {"member": "Ga(CH₃)₃", "note": "F* + Ga(CH₃)₃ → CH₃* + GaF(CH₃)₂. Its own record lists a doubt.", "r²SCAN+rVV10": -0.4, "HSE06-D3(BJ)": -0.49, "rev-vdW-DF2": -0.33, "RPBE": 0.24, "ωB97M-V": -0.42}, {"member": "In(CH₃)₃", "note": "F* + In(CH₃)₃ → CH₃* + InF(CH₃)₂. Its own record lists a doubt.", "r²SCAN+rVV10": -0.45, "HSE06-D3(BJ)": -0.55, "rev-vdW-DF2": -0.36, "RPBE": 0.26, "ωB97M-V": -0.46}, {"member": "Si(CH₃)₄", "note": "F* + Si(CH₃)₄ → CH₃* + SiF(CH₃)₃. Its own record lists a doubt.", "r²SCAN+rVV10": -0.27, "HSE06-D3(BJ)": -0.37, "rev-vdW-DF2": -0.24, "RPBE": 0.16, "ωB97M-V": -0.3}, {"member": "Zn(CH₃)₂", "note": "F* + Zn(CH₃)₂ → CH₃* + ZnF(CH₃). Its own record lists a doubt.", "r²SCAN+rVV10": -0.3, "HSE06-D3(BJ)": -0.37, "rev-vdW-DF2": -0.24, "RPBE": 0.17, "ωB97M-V": -0.3}], "agreement": {"margin": 0.03, "all methods but RPBE": {"on_each_member's_sign": {"agree": 7, "disagree": 0}, "on_each_pair's_order": {"agree": 12, "disagree": 0, "too_close_to_tell": 9}}, "all methods": {"on_each_member's_sign": {"agree": 0, "disagree": 7}, "on_each_pair's_order": {"agree": 0, "disagree": 11, "too_close_to_tell": 10}}, "HSE06-D3(BJ) against r²SCAN+rVV10": {"on_each_member's_sign": {"agree": 7, "disagree": 0}, "on_each_pair's_order": {"agree": 15, "disagree": 0, "too_close_to_tell": 6}, "mean_difference": -0.0857, "mean_absolute_difference_as_percent_of_the_mean_size": 23.7, "mean_absolute_difference_in_changes_between_members_as_percent_of_their_mean_size": 26.5}, "rev-vdW-DF2 against r²SCAN+rVV10": {"on_each_member's_sign": {"agree": 7, "disagree": 0}, "on_each_pair's_order": {"agree": 12, "disagree": 0, "too_close_to_tell": 9}, "mean_difference": 0.0586, "mean_absolute_difference_as_percent_of_the_mean_size": 16.2, "mean_absolute_difference_in_changes_between_members_as_percent_of_their_mean_size": 28.9}, "ωB97M-V against r²SCAN+rVV10": {"on_each_member's_sign": {"agree": 7, "disagree": 0}, "on_each_pair's_order": {"agree": 14, "disagree": 0, "too_close_to_tell": 7}, "mean_difference": -0.0186, "mean_absolute_difference_as_percent_of_the_mean_size": 5.1, "mean_absolute_difference_in_changes_between_members_as_percent_of_their_mean_size": 15.7}, "RPBE against r²SCAN+rVV10": {"on_each_member's_sign": {"agree": 0, "disagree": 7}, "on_each_pair's_order": {"agree": 0, "disagree": 11, "too_close_to_tell": 10}, "mean_difference": 0.574, "mean_absolute_difference_as_percent_of_the_mean_size": 158.9, "mean_absolute_difference_in_changes_between_members_as_percent_of_their_mean_size": 154.2}}}, {"quantity": "the reaction energy, in eV", "methods_and_checks": ["A model of a step in thermal atomic layer etching. Materials and reagents are varied systematically, so this pair needn't be a known or workable etch. A star marks what is bound to the surface. Each gas is the one written molecule, though some would condense or form dimers, as those of Al and Ga do strongly. Plane-wave PAW DFT on slabs in the DFT code, with no zero-point terms. A learned potential proposed the structures, r²SCAN+rVV10 converged them, and any other method is a single point on those. This sort missed our check against the temperatures at which chlorosilanes begin to exchange Cl for F on fluoride powders, which tests only an order. Over 14 cases, the path's highest point over the free reagent in r²SCAN+rVV10 put 16 of 22 like pairs (73%) in the measured order, where the mark was 75% and chance gives 50%. No other reagent or sort of surface was tested. Si(CH₃)₄, which doesn't react, lay above SiCl₄ on 5 of the 5 fluorides that have both values, where the mark was 5 of 6. No single step's measured barrier was found. RPBE has no dispersion term, so can put a state that dispersion binds, as it does a large adsorbed molecule, far too high. The methods' agreement is therefore also counted without it. A search with twice the effort and another seed led DFT to a highest saddle or a product over 0.1 eV lower in 8 of 28 repeated cases (by up to 1.19 eV), and to another sort of outcome in 3. On bare oxides alone, it found a lower one in 4 of 7. "], "members": [{"member": "Al(CH₃)₃", "note": "F* + Al(CH₃)₃ → CH₃* + AlF(CH₃)₂. The surface after is in the lowest form that was found with the ligand on that atom, and not the path's own. Its own record lists a doubt.", "r²SCAN+rVV10": 0.85, "rev-vdW-DF2": 0.76, "RPBE": 0.97, "HSE06-D3(BJ)": 0.75, "ωB97M-V": 0.79}, {"member": "AlCl(CH₃)₂", "note": "F* + AlCl(CH₃)₂ → CH₃* + AlFCl(CH₃). The surface after is in the lowest form that was found with the ligand on that atom, and not the path's own. Its own record lists a doubt.", "r²SCAN+rVV10": 1.01, "rev-vdW-DF2": 0.93, "RPBE": 1.14, "HSE06-D3(BJ)": 0.92, "ωB97M-V": 0.96}, {"member": "B(CH₃)₃", "note": "F* + B(CH₃)₃ → CH₃* + BF(CH₃)₂. The surface after is in the lowest form that was found with the ligand on that atom, and not the path's own. Its own record lists a doubt.", "r²SCAN+rVV10": 1.37, "rev-vdW-DF2": 1.29, "RPBE": 1.46, "HSE06-D3(BJ)": 1.25, "ωB97M-V": 1.3}, {"member": "Ga(CH₃)₃", "note": "F* + Ga(CH₃)₃ → CH₃* + GaF(CH₃)₂. Its own record lists a doubt.", "r²SCAN+rVV10": 1.61, "HSE06-D3(BJ)": 1.51, "rev-vdW-DF2": 1.5, "RPBE": 1.68, "ωB97M-V": 1.58}, {"member": "In(CH₃)₃", "note": "F* + In(CH₃)₃ → CH₃* + InF(CH₃)₂. Its own record lists a doubt.", "r²SCAN+rVV10": 1.64, "HSE06-D3(BJ)": 1.58, "rev-vdW-DF2": 1.53, "RPBE": 1.7, "ωB97M-V": 1.65}, {"member": "Si(CH₃)₄", "note": "F* + Si(CH₃)₄ → CH₃* + SiF(CH₃)₃. The surface after is in the lowest form that was found with the ligand on that atom, and not the path's own. Its own record lists a doubt.", "r²SCAN+rVV10": 1.32, "rev-vdW-DF2": 1.27, "RPBE": 1.45, "HSE06-D3(BJ)": 1.24, "ωB97M-V": 1.27}, {"member": "Zn(CH₃)₂", "note": "F* + Zn(CH₃)₂ → CH₃* + ZnF(CH₃). The surface after is in the lowest form that was found with the ligand on that atom, and not the path's own. Its own record lists a doubt.", "r²SCAN+rVV10": 1.84, "rev-vdW-DF2": 1.73, "RPBE": 1.91, "HSE06-D3(BJ)": 1.72, "ωB97M-V": 1.8}], "agreement": {"margin": 0.03, "all methods but RPBE": {"on_each_member's_sign": {"agree": 7, "disagree": 0}, "on_each_pair's_order": {"agree": 19, "disagree": 0, "too_close_to_tell": 2}}, "all methods": {"on_each_member's_sign": {"agree": 7, "disagree": 0}, "on_each_pair's_order": {"agree": 19, "disagree": 0, "too_close_to_tell": 2}}, "rev-vdW-DF2 against r²SCAN+rVV10": {"on_each_member's_sign": {"agree": 7, "disagree": 0}, "on_each_pair's_order": {"agree": 19, "disagree": 0, "too_close_to_tell": 2}, "mean_difference": -0.09, "mean_absolute_difference_as_percent_of_the_mean_size": 6.5, "mean_absolute_difference_in_changes_between_members_as_percent_of_their_mean_size": 6.0}, "HSE06-D3(BJ) against r²SCAN+rVV10": {"on_each_member's_sign": {"agree": 7, "disagree": 0}, "on_each_pair's_order": {"agree": 19, "disagree": 0, "too_close_to_tell": 2}, "mean_difference": -0.0957, "mean_absolute_difference_as_percent_of_the_mean_size": 7.0, "mean_absolute_difference_in_changes_between_members_as_percent_of_their_mean_size": 6.0}, "ωB97M-V against r²SCAN+rVV10": {"on_each_member's_sign": {"agree": 7, "disagree": 0}, "on_each_pair's_order": {"agree": 19, "disagree": 0, "too_close_to_tell": 2}, "mean_difference": -0.0414, "mean_absolute_difference_as_percent_of_the_mean_size": 3.2, "mean_absolute_difference_in_changes_between_members_as_percent_of_their_mean_size": 6.9}, "RPBE against r²SCAN+rVV10": {"on_each_member's_sign": {"agree": 7, "disagree": 0}, "on_each_pair's_order": {"agree": 19, "disagree": 0, "too_close_to_tell": 2}, "mean_difference": 0.0957, "mean_absolute_difference_as_percent_of_the_mean_size": 7.0, "mean_absolute_difference_in_changes_between_members_as_percent_of_their_mean_size": 8.4}}}]}